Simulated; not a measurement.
{"formula": "Sr2NiF6", "space_group": "P4_2/mnm", "property": "band gap and magnetic moments under pressure", "method": {"name": "r²SCAN+U (U = 2.4 eV on Ni), from cells of slightly less and more volume with the shape and atoms relaxed, at 0 K", "program": "dft", "known_error": "In our tests of r²SCAN on nine mostly stiff crystals without moments, the gap's dE/d ln V was on average 1.0 eV from the measured one and its dE/dP 7 meV per GPa, though a soft crystal's error per GPa can be many times that, and those tests say nothing of a magnet's slopes."}, "notes": ["The remaining notes are on the crystal's structure and ground state.", "In our tests on five chlorides and bromides, the gap in r²SCAN with a U was up to 1.5 eV too narrow. We have tested no fluoride, whose gap may be several eV too narrow.", "r²SCAN+U can choose the wrong magnetic order, or give one to a crystal that really has none."], "caution": "Some of these results are doubtful; see the notes after them.", "structure": {"cell": {"a": 5.235, "c": 10.658}, "sites": [["Sr", "4e", 0, 0, 0.3346], ["Ni", "2a", 0, 0, 0], ["F", "4f", 0.2742, 0.2742, 0], ["F", "8j", 0.3202, 0.3202, 0.3554]], "relaxed_in": "r²SCAN+U (U = 2.4 eV on Ni)", "starting_structure": "a calculated one from the Alexandria database"}, "values": {"gap_slope_with_pressure_meV_per_GPa": 4.9, "gap_slope_with_log_volume_eV": -0.36, "least_direct_gap_slope_with_log_volume_eV": -0.94, "log_moment_slope_with_log_volume": -0.02, "hydrostatic_bulk_modulus_GPa": 73.5}, "ground_state": {"method": "r²SCAN+U", "program": "dft", "energy_above_hull_meV_per_atom": 118, "band_gap_eV": 5.43, "magnetic_order": "ferromagnetic", "kind_of_order_is_decided_in_this_method": false}, "notes_on_the_results": {"notes": ["With 2% less and more volume (steps of 0.02 in ln V), and the shape and atoms relaxed, in the same magnetic order, the pressure changes by +1.54 and −1.40 GPa, which is a bulk modulus of 73.5 GPa. Each 1% of volume changes a by 0.40% and c by 0.20%.", "The r²SCAN+U gap changes by +6 meV when squeezed and by −9 meV when stretched, so dE/d ln V is −0.36 eV and dE/dP is 4.9 meV per GPa.", "The least direct gap changes by +15 meV when squeezed and by −22 meV when stretched, so its dE/d ln V is −0.94 eV and its dE/dP is 12.8 meV per GPa.", "The integral of the spin density's size, which is 0.23 μB per atom, changes by +0.03% when squeezed and by −0.03% when stretched, so d ln m/d ln V is −0.02. The net moment doesn't change.", "A small strain leads to a lower energy, so the structure may be unstable, and these results are for it with its symmetry kept.", "A slope of under 1 eV in the volume is within the method's error, so even its sign is unsure.", "The remaining notes are on the crystal's structure and ground state.", "The magnetic order is undecided, since the lowest states are too close to rank with confidence."]}, "run_times": {"this_property": ["r²SCAN+U relaxation in a fixed cell, 5 runs (18 atoms, 128 k-points, spin-polarised): from 14 s (1 step) to 23 s (4 steps) on 16 vCPUs (AMD EPYC), summing to 94 s.", "r²SCAN+U single point with band energies, 3 runs (18 atoms, 128 k-points, bands at 16 k-points, spin-polarised): 12 to 14 s each on 16 vCPUs (AMD EPYC), summing to 40 s.", "Together these used 36 vCPU-minutes."]}}